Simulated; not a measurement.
{"step": "a step that breaks O109–H264 and forms Ga98–O109, Ga100–F263, Ga104–O193 and As105–H264, which the search gave in place of Ga• + HF → Ga–F + H", "site": "a dangling bond on Ga, backed by three As", "place": "1.2 Å into the In₀.₅Ga₀.₅As from interface 1, the upper (110) face of In₀.₅Ga₀.₅As under Al₂O₃", "stack": "Al₂O₃ on In₀.₅Ga₀.₅As(110)", "model": "The clean cell has 262 atoms and is 11.8 × 12.5 Å in the plane. It repeats 18 Å of In₀.₅Ga₀.₅As and 12 Å of amorphous Al₂O₃, with no vacuum. The cell is a periodic stack of 18 Å of In₀.₅Ga₀.₅As(110), at its own r²SCAN lattice in the plane, and 12 Å of amorphous Al₂O₃, of about 3.2 g/cm³. The alloy is ordered, with In and Ga in alternate (110) planes, and Ga in the outer ones. The channel's two faces have 8 Ga–O, 4 As–Al, 2 Ga–H and 2 As–H bonds. The film has just enough oxygen to close every shell. The learned potentials NEP89 and PET-MAD melted the film and cooled it over about 110 ps, with restraints that kept the faces' chosen bonds, the layers and a small dipole, and kept it from crystallising. It was chosen from several such quenches for a clean gap and a weak field in the channel, in r²SCAN. r²SCAN made and undid 12 defects in it, to let it settle, and relaxed its atoms and its period. A real interface has many local structures, and this is only one model. Its faces' As was allowed to bond to the film's metal but not to O, which sets a large dipole. Six As and two Ga atoms there are threefold. In HSE06 the film's bands, and probably its defects' levels with them, lie 1.5 eV lower against the channel than on a cation-terminated (001) face, and the barrier for electrons is 1.2 eV in place of 2.8. Measured barriers are nearer the latter.", "method": "Plane-wave PAW DFT in our DFT code, with waves that fade out about a cutoff of 510 eV and end at 561, the one k-point (¼, ¼, ¼) and 0.01 eV of Gaussian smearing. A model of springs sketched routes for this step, with its possible partners and the sides from which they meet. PET-MAD and another learned potential followed those, and proposed 5 routes. The meta-GGA r²SCAN took a single point at each one's top, and relaxed the ends of each, with all atoms free in a fixed lattice. It ran a climbing-image nudged elastic band of five inner images on 1 of them. The values in the screened hybrid HSE06, the double range-separated hybrid HISS, the long-range corrected hybrid LC-ωPBE, r²SCAN+rVV10 and the GGA RPBE are single points on r²SCAN's structures. The periodic images of each stage's fitted dipole are removed by this study's own model of layered dielectrics. Every functional's start, top and end were solved with a search for lower electronic states. This is one step at one site of one model, and another mechanism can be lower. The energies have no vibrations, tunnelling or temperature.", "known_errors": "Against 10 measured activation energies of H₂'s reaction with dangling bonds and of the H's loss, with zero-point terms, HSE06 was 0.35 eV off on average (16% of their size). That missed our marks, but beat predicting no change between like cases. The others' mean misses were: HISS 0.36 eV (17%), r²SCAN 0.39 eV (18%). At the Si and Ge of a channel, its barriers counted from H₂ in the gas were on average 0.33 eV too low (21%), and its energies to free an H atom 0.48 eV too high (18%). Some of the measured barriers count from H₂ dissolved in the oxide, which could move that first error by 0.1 eV (6%) either way. Those are all in Si, SiGe, SiC or SiO₂, and no other material's, passivant's or step's energy was checked. In 162 cases drawn at random, a wider search from another seed found a top over 0.1 eV lower in r²SCAN for 11, by up to 1.05 eV (65% of its barrier). In 124 cases, VASP's r²SCAN barrier on the same structures differed by 0.01 eV on average (0.9%). A site alone was relaxed once from the clean stack's structure, with no search for lower forms. ", "notes": ["The path was begun for the named step, so a more direct one between these ends can be much lower.", "In r²SCAN the step between the relaxed ends differs from its name, as F263–H264 is parted at both ends.", "In r²SCAN the start reacted as it relaxed, so it was relaxed again with Ga100–F263 held apart, at about a learned potential's distance. It is no minimum, and energies that count from it depend on that distance.", "In r²SCAN the H that is given off ends bonded to As105, and not as a free atom.", "The hybrids' values are single points on r²SCAN's path.", "In r²SCAN another route's start, with the reactants placed otherwise, lies 0.70 eV under this one's, so the barrier from there is that much higher.", "In r²SCAN another route's end, with the products placed otherwise, lies 0.25 eV under this one's, so the barrier from there is that much higher.", "In HSE06, HISS, LC-ωPBE, r²SCAN, r²SCAN+rVV10 and RPBE the top has an electron in the stack's own bands, or on atoms further from the site. Its energy then may depend on this thin cell, so no barrier or reaction energy uses it.", "In HSE06, HISS, LC-ωPBE, r²SCAN, r²SCAN+rVV10 and RPBE the end has an electron in the stack's own bands, or on atoms further from the site. Its energy then may depend on this thin cell, so no barrier or reaction energy uses it."], "conventions": "The reaction energy is the end's less the start's. Each is this route's own local minimum, with the reactants or the products side by side, and their lowest form can lie well under it. Atoms keep their numbers in the clean stack, but for added ones and the site's own H, which follow those, and z runs across the layers. Each near atom is given in one periodic image, so a bond may cross the cell's edge. An IAO charge is an atom's charge in our DFT code's intrinsic atomic orbitals.", "bonds_in_r²SCAN": {"broken": ["O109–H264"], "formed": ["Ga98–O109", "Ga100–F263", "Ga104–O193", "As105–H264"]}, "paths": {"r²SCAN": {"distance_along_it_angstrom": [0.0, 0.5, 1.33, 2.27, 3.35, 4.32, 5.4], "uncorrected_energy_eV": [0.0, -0.02, 0.58, 0.83, 0.49, -0.5, -0.84], "lengths_angstrom": {"Ga98–O109": [2.9, 2.86, 2.59, 2.16, 2.06, 2.04, 2.06], "Ga100–F263": [2.91, 2.66, 2.8, 2.75, 2.92, 2.56, 2.1], "Ga104–O193": [2.48, 2.41, 2.38, 2.33, 2.19, 2.13, 2.15], "As105–H264": [3.84, 3.85, 3.63, 2.99, 2.15, 1.51, 1.51], "O109–H264": [0.98, 0.99, 1.46, 2.29, 3.33, 3.83, 4.17], "F263–H264": [1.77, 1.72, 1.02, 1.01, 2.04, 3.02]}}}, "hydrogen's_vibrations_in_r²SCAN": {"moving_atoms_with_all_others_held": ["H264"], "harmonic_modes_per_cm": {"start": [687, 1057, 3311], "top": ["420i", 597, 3613], "end": [531, 566, 2227]}, "zero_point_energy_to_add_eV": {"barrier": {"H": -0.052, "D": -0.037}, "reverse_barrier": {"H": 0.055, "D": 0.039}, "reaction_energy": {"H": -0.107, "D": -0.076}}}, "electrons_in_HSE06": {"gap of In₀.₅Ga₀.₅As, eV": 0.52, "start": {"iao_charges": {"F263": -0.59, "H264": 0.41, "Ga100": 0.25}, "hirshfeld_spins": {"Ga98": 0.33, "As97": 0.13, "As87": 0.08, "As99": 0.05}, "localised orbitals over the valence edge of In₀.₅Ga₀.₅As": [{"eV": 0.53, "spin": "up", "filling": 1.0, "largest_shares": {"Ga98": 0.29, "As97": 0.13, "As87": 0.08, "As99": 0.06}}]}, "top": {"iao_charges": {"F263": -0.41, "H264": 0.48, "Ga100": 0.23}, "hirshfeld_spins": {"Ga98": 0.05, "As97": 0.03, "Ga76": 0.03, "As87": 0.02}}, "end": {"iao_charges": {"F263": -0.52, "H264": 0.02, "Ga100": 0.34}, "hirshfeld_spins": {"Ga104": 0.19, "In91": 0.07, "As103": 0.06, "As105": 0.05}}}, "ends_in_r²SCAN": {"start": [{"atom": "F263", "bonds_angstrom": {"Al210": 1.779}}, {"atom": "H264", "bonds_angstrom": {"O109": 0.982}}, {"atom": "Ga100", "bonds_angstrom": {"As89": 2.389, "As102": 2.407, "As99": 2.447}, "bond_angles_degrees": [110.1, 120.0, 129.1]}], "end": [{"atom": "F263", "bonds_angstrom": {"Al210": 1.844, "Ga100": 2.101}, "bond_angles_degrees": [143.4]}, {"atom": "H264", "bonds_angstrom": {"As105": 1.505}}, {"atom": "Ga100", "bonds_angstrom": {"F263": 2.101, "As89": 2.399, "As99": 2.46, "As102": 2.467}, "bond_angles_degrees": [95.6, 96.2, 103.7, 115.0, 120.6, 122.6]}]}, "near_atoms_in_r²SCAN_angstrom": {"start": {"H264": [-0.65, 0.77, 0.72], "F263": [-0.22, -0.89, 0.34], "O109": [-1.27, 1.28, 1.3], "O217": [1.45, 2.2], "Al210": [-0.06, -1.6, 1.97], "O244": [-1.79, -1.15, 2.26], "As105": [2.93, 0.24, -0.56], "Al153": [-2.85, 1.36], "In94": [1.38, 0.3, -2.72], "Ga98": [-1.96, 2.58, -1.2], "Al125": [1.46, 0.81, 2.86], "Ga100": [-2.09, -1.78, -1.7], "As99": [-3.13, 0.35, -1.07], "Al240": [-0.81, 2.82, 2.1], "O203": [0.22, -3.31, 1.46], "O246": [1.09, 2.44, 2.47], "As89": [-0.24, -1.79, -3.21], "O192": [0.28, 0.59, 4.09], "O262": [3.14, -2.44, 1.66], "O185": [0.11, 4.17, 1.18], "Al168": [3.18, -1.14, 2.79], "O199": [3.19, 0.66, 3.15], "O129": [-1.36, 2.38, 3.77], "Ga106": [4.01, -1.97, -1.09], "O180": [-3.74, 1.49, 2.26], "Al204": [-1.06, -4.5, 1.57], "As102": [-3.4, -3.62, -0.88], "Ga104": [4.69, 2.05], "O193": [5.59, 0.63, 1.05]}, "top, those over 0.1 Å from the start": {"H264": [0.0, 0.0, 0.0], "F263": [-0.19, -0.92, 0.0], "O109": [-1.43, 1.54, 0.9], "O217": [1.4, -0.73, 2.11], "Al210": [-0.04, -1.67, 2.28], "O244": [-1.72, -1.06, 2.18], "Al153": [-2.79, 0.29, 1.28], "Ga98": [-2.06, 2.28], "Ga100": [-2.11, -1.9, -1.7], "As99": [-3.3, 0.16, -1.1], "Al240": [-0.87, 2.83, 1.99], "O129": [-1.35, 2.32, 3.68], "As102": [-3.44, -3.73, -0.88], "Ga104": [4.72, 1.98, -0.69]}, "end, those over 0.1 Å from the start": {"H264": [2.23, -0.05, 0.13], "F263": [-0.5, -1.34, 0.09], "O109": [-1.51, 1.65, 0.88], "O217": [1.39, -0.66, 1.98], "Al210": [-0.09, -1.59, 1.87], "O244": [-1.76, -0.96, 2.22], "As105": [3.1, 0.05, -1.08], "Al153": [-2.8, 0.33, 1.29], "In94": [1.22, 0.16, -2.93], "Ga98": [-2.08, 2.28, -0.99], "Al125": [1.42, 0.86, 2.77], "Ga100": [-1.9, -1.83, -1.4], "As99": [-3.3, 0.16, -1.09], "Al240": [-0.88, 2.86, 1.99], "O246": [1.05, 2.47, 2.35], "As89": [-0.32, -1.94, -3.2], "O129": [-1.34, 2.34, 3.68], "Ga106": [4.06, -2.22, -1.19], "Ga104": [4.87, 2.03, -0.54], "O193": [5.56, 0.73]}}, "other_routes_in_r²SCAN": ["Its start relaxed to the end's bonds, or most of the way.", "Its end relaxed to quite another structure."], "run_times": ["r²SCAN relaxation in our DFT code (262 atoms): 150 s on 16 vCPUs (AMD EPYC).", "r²SCAN single point with a search for lower states in our DFT code, 5 runs (261 to 263 atoms): 126 to 793 s each on 32 vCPUs (AMD EPYC, Intel Xeon).", "sketches of the reaction's routes from a model of springs: 4 s on 2 vCPUs (AMD EPYC).", "searches for saddles and their ends with a learned potential, and not DFT (263 atoms): 28 s on one shared H100.", "r²SCAN single point in our DFT code, 5 runs (263 atoms): 104 to 458 s each on 32 vCPUs (AMD EPYC, AMD EPYC 9755, Intel Xeon).", "r²SCAN relaxation of a reaction's end in our DFT code, 16 runs (261 to 263 atoms): 275 to 1,679 s each on 32 vCPUs (AMD EPYC, AMD EPYC 9755, Intel Xeon).", "search of the reaction's routes with the learned potential PET-MAD (263 atoms): 880 s on 16 vCPUs (AMD EPYC).", "r²SCAN elastic band in our DFT code (263 atoms): 2,489 s on 32 vCPUs (AMD EPYC).", "r²SCAN relaxation of a reaction's end in our DFT code (262 atoms): 261 s on 16 vCPUs (Intel Xeon).", "r²SCAN single point with a search for lower states in our DFT code (262 atoms): 16 s on one H100.", "HSE06 single point with a search for lower states in our DFT code, 5 runs (261 to 263 atoms): 56 to 66 s each on one H100.", "HSE06 single point with a search for lower states in our DFT code (262 atoms): 987 s on 60 vCPUs (AMD EPYC).", "HISS single point with a search for lower states in our DFT code, 6 runs (261 to 263 atoms): 72 to 76 s each on one H100.", "RPBE single point with a search for lower states in our DFT code, 5 runs (261 to 263 atoms): 152 to 450 s each on 32 vCPUs (AMD EPYC, Intel Xeon).", "RPBE single point with a search for lower states in our DFT code (262 atoms): 14 s on one H100.", "r²SCAN+rVV10 single point with a search for lower states in our DFT code, 5 runs (261 to 263 atoms): 193 to 582 s each on 32 vCPUs (AMD EPYC, AMD EPYC 9755, Intel Xeon).", "r²SCAN+rVV10 single point with a search for lower states in our DFT code (262 atoms): 16 s on one H100.", "LC-ωPBE single point with a search for lower states in our DFT code, 6 runs (261 to 263 atoms): 126 to 222 s each on one H100.", "r²SCAN displacements of hydrogen in our DFT code, 3 runs (263 atoms): 361 to 450 s each on 32 vCPUs (AMD EPYC, Intel Xeon)."]}